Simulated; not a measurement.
{"series": "AlN with n Sc on cation sites, in a cell of 48 formula units, as a film at -3% strain", "what_changes": "the number n", "about": "These values are gathered from the members' own records, and the series may have further members that aren't given here. A pair of members is compared in the methods that have both. The methods disagree on it if two put it in opposite orders, each by more than any stated margin, and it's otherwise too close to tell if one is within that margin. Signs are counted likewise. A percentage is null where the mean size is within the margin. Agreement between methods doesn't show that they're right.", "quantities": [{"quantity": "the wurtzite phase's gap, in eV", "methods_and_checks": ["DFT, from structures that the learned potential PET-MAD proposed. Each semilocal functional has its own relaxations, and any other method is a single point on those of r²SCAN+rVV10. A film is a bulk cell, strained from its own composition's stress-free wurtzite phase. The gap counts a defect's level. The nearest checks against measurements follow. The HSE06 gap, against AlScN, AlBN, AlYN and ZnMgO films: 12% off on 13 values (mark 10%); the changes are 39% off; 7 of 8 go the right way. This missed our marks."], "members": [{"member": "n = 0 (Al48N48)", "r²SCAN+rVV10": 5.31, "r²SCAN": 5.32, "PBEsol": 4.49, "LDA": 4.72, "HSE06": 6.08, "G₀W₀@r²SCAN": 6.89}, {"member": "n = 4 (Al44Sc4N48)", "r²SCAN+rVV10": 4.91, "r²SCAN": 4.93, "PBEsol": 4.32, "LDA": 4.33, "HSE06": 5.8}, {"member": "n = 8 (Al40Sc8N48)", "r²SCAN+rVV10": 4.49, "r²SCAN": 4.52, "PBEsol": 3.98, "LDA": 3.98, "HSE06": 5.39}, {"member": "n = 12 (Al36Sc12N48)", "r²SCAN+rVV10": 4.05, "r²SCAN": 4.07, "PBEsol": 3.61, "LDA": 3.59, "HSE06": 4.96}, {"member": "n = 16 (Al32Sc16N48)", "r²SCAN+rVV10": 3.96, "r²SCAN": 3.98, "PBEsol": 3.52, "LDA": 3.49, "HSE06": 4.86}, {"member": "n = 20 (Al28Sc20N48)", "r²SCAN+rVV10": 3.8, "r²SCAN": 3.82, "PBEsol": 3.37, "LDA": 3.34, "HSE06": 4.72}, {"member": "n = 24 (Al24Sc24N48)", "note": "The wurtzite phase isn't kept in PBEsol and LDA.", "r²SCAN+rVV10": 3.61, "r²SCAN": 3.64, "HSE06": 4.52}], "agreement": {"margin": 0.03, "all methods": {"on_each_member's_sign": {"agree": 7, "disagree": 0}, "on_each_pair's_order": {"agree": 21, "disagree": 0}}, "r²SCAN against r²SCAN+rVV10": {"on_each_member's_sign": {"agree": 7, "disagree": 0}, "on_each_pair's_order": {"agree": 21, "disagree": 0}, "mean_difference": 0.0214, "mean_absolute_difference_as_percent_of_the_mean_size": 0.5, "mean_absolute_difference_in_changes_between_members_as_percent_of_their_mean_size": 1.0}, "HSE06 against r²SCAN+rVV10": {"on_each_member's_sign": {"agree": 7, "disagree": 0}, "on_each_pair's_order": {"agree": 21, "disagree": 0}, "mean_difference": 0.886, "mean_absolute_difference_as_percent_of_the_mean_size": 20.6, "mean_absolute_difference_in_changes_between_members_as_percent_of_their_mean_size": 6.4}, "PBEsol against r²SCAN+rVV10": {"on_each_member's_sign": {"agree": 6, "disagree": 0}, "on_each_pair's_order": {"agree": 15, "disagree": 0}, "mean_difference": -0.538, "mean_absolute_difference_as_percent_of_the_mean_size": 12.2, "mean_absolute_difference_in_changes_between_members_as_percent_of_their_mean_size": 22.8}, "LDA against r²SCAN+rVV10": {"on_each_member's_sign": {"agree": 6, "disagree": 0}, "on_each_pair's_order": {"agree": 15, "disagree": 0}, "mean_difference": -0.512, "mean_absolute_difference_as_percent_of_the_mean_size": 11.6, "mean_absolute_difference_in_changes_between_members_as_percent_of_their_mean_size": 9.7}}}, {"quantity": "the barrier to uniform reversal by the layered hexagonal structure, in meV per formula unit", "methods_and_checks": ["DFT, from structures that the learned potential PET-MAD proposed. Each semilocal functional has its own relaxations, and any other method is a single point on those of r²SCAN+rVV10. A film is a bulk cell, strained from its own composition's stress-free wurtzite phase. A barrier is its top over the starting state, so it leaves out the larger climb from any lower structure on the way. Barriers have no measured values. The nearest checks against measurements follow, for r²SCAN+rVV10. The steepest slope of a uniform reversal's energy against its polarisation, in stress-free cells, against alloy films' coercive fields: 4.0 times as large on 9 values (mark 50%). This missed our marks. In clamped AlScN it's 6 times. Films switch by nuclei and moving walls. That slope's relative changes, against those of coercive fields: the changes are 39% off; 12 of 14 go the right way. This met our marks."], "members": [{"member": "n = 0 (Al48N48)", "r²SCAN+rVV10": 707.7, "r²SCAN": 707.1, "PBEsol": 664.0, "LDA": 685.1, "HSE06": 700.5, "RPA@r²SCAN": 699.9}, {"member": "n = 4 (Al44Sc4N48)", "r²SCAN+rVV10": 645.1, "r²SCAN": 645.2, "PBEsol": 599.7, "LDA": 616.5, "HSE06": 637.7}, {"member": "n = 8 (Al40Sc8N48)", "r²SCAN+rVV10": 587.3, "r²SCAN": 589.0, "PBEsol": 540.8, "LDA": 552.5, "HSE06": 580.1}, {"member": "n = 12 (Al36Sc12N48)", "r²SCAN+rVV10": 529.9, "r²SCAN": 534.4, "PBEsol": 482.7, "LDA": 488.7, "HSE06": 523.5}, {"member": "n = 16 (Al32Sc16N48)", "r²SCAN+rVV10": 467.8, "r²SCAN": 476.7, "PBEsol": 417.3, "LDA": 415.9, "HSE06": 462.3}, {"member": "n = 20 (Al28Sc20N48)", "r²SCAN+rVV10": 398.2, "r²SCAN": 417.3, "PBEsol": 337.2, "LDA": 314.0, "HSE06": 394.6}, {"member": "n = 24 (Al24Sc24N48)", "note": "The wurtzite phase isn't kept in PBEsol and LDA.", "r²SCAN+rVV10": 249.6, "r²SCAN": 284.7, "HSE06": 250.3}], "agreement": {"margin": 2.0, "all methods": {"on_each_member's_sign": {"agree": 7, "disagree": 0}, "on_each_pair's_order": {"agree": 21, "disagree": 0}}, "r²SCAN against r²SCAN+rVV10": {"on_each_member's_sign": {"agree": 7, "disagree": 0}, "on_each_pair's_order": {"agree": 21, "disagree": 0}, "mean_difference": 9.83, "mean_absolute_difference_as_percent_of_the_mean_size": 2.0, "mean_absolute_difference_in_changes_between_members_as_percent_of_their_mean_size": 7.7}, "HSE06 against r²SCAN+rVV10": {"on_each_member's_sign": {"agree": 7, "disagree": 0}, "on_each_pair's_order": {"agree": 21, "disagree": 0}, "mean_difference": -5.23, "mean_absolute_difference_as_percent_of_the_mean_size": 1.1, "mean_absolute_difference_in_changes_between_members_as_percent_of_their_mean_size": 1.7}, "PBEsol against r²SCAN+rVV10": {"on_each_member's_sign": {"agree": 6, "disagree": 0}, "on_each_pair's_order": {"agree": 15, "disagree": 0}, "mean_difference": -49.1, "mean_absolute_difference_as_percent_of_the_mean_size": 8.8, "mean_absolute_difference_in_changes_between_members_as_percent_of_their_mean_size": 4.8}, "LDA against r²SCAN+rVV10": {"on_each_member's_sign": {"agree": 6, "disagree": 0}, "on_each_pair's_order": {"agree": 15, "disagree": 0}, "mean_difference": -43.9, "mean_absolute_difference_as_percent_of_the_mean_size": 7.9, "mean_absolute_difference_in_changes_between_members_as_percent_of_their_mean_size": 18.0}}}, {"quantity": "the barrier on the lowest free path found, in meV per formula unit", "methods_and_checks": ["DFT, from structures that the learned potential PET-MAD proposed. Each semilocal functional has its own relaxations, and any other method is a single point on those of r²SCAN+rVV10. A film is a bulk cell, strained from its own composition's stress-free wurtzite phase. A barrier is its top over the starting state, so it leaves out the larger climb from any lower structure on the way. On a free path the rows of atoms needn't reverse in step, so its barrier depends on the cell's size. The main method is r²SCAN+rVV10. The other methods have only the saddle that is highest in the main one. Barriers have no measured values. The nearest checks against measurements follow, for r²SCAN+rVV10. The steepest slope of a uniform reversal's energy against its polarisation, in stress-free cells, against alloy films' coercive fields: 4.0 times as large on 9 values (mark 50%). This missed our marks. In clamped AlScN it's 6 times. Films switch by nuclei and moving walls. That slope's relative changes, against those of coercive fields: the changes are 39% off; 12 of 14 go the right way. This met our marks."], "members": [{"member": "n = 0 (Al48N48)", "r²SCAN+rVV10": 110.5, "r²SCAN": 105.8, "PBEsol": 108.6, "LDA": 113.0, "HSE06": 106.9}, {"member": "n = 4 (Al44Sc4N48)", "r²SCAN+rVV10": 91.0, "r²SCAN": 86.0, "PBEsol": 90.2, "LDA": 94.4, "HSE06": 86.5}, {"member": "n = 8 (Al40Sc8N48)", "r²SCAN+rVV10": 86.6, "r²SCAN": 80.8, "PBEsol": 85.3, "LDA": 90.2, "HSE06": 80.0}, {"member": "n = 12 (Al36Sc12N48)", "r²SCAN+rVV10": 86.6, "r²SCAN": 81.6, "PBEsol": 83.7, "LDA": 88.0, "HSE06": 80.4}, {"member": "n = 16 (Al32Sc16N48)", "r²SCAN+rVV10": 68.8, "r²SCAN": 63.2, "PBEsol": 69.0, "LDA": 73.8, "HSE06": 61.2}, {"member": "n = 20 (Al28Sc20N48)", "r²SCAN+rVV10": 67.9, "r²SCAN": 62.3, "PBEsol": 65.9, "LDA": 70.6, "HSE06": 59.6}, {"member": "n = 24 (Al24Sc24N48)", "note": "The wurtzite phase isn't kept in PBEsol and LDA.", "r²SCAN+rVV10": 64.9, "r²SCAN": 62.8, "HSE06": 59.9}], "agreement": {"margin": 2.0, "all methods": {"on_each_member's_sign": {"agree": 7, "disagree": 0}, "on_each_pair's_order": {"agree": 17, "disagree": 0, "too_close_to_tell": 4}}, "r²SCAN against r²SCAN+rVV10": {"on_each_member's_sign": {"agree": 7, "disagree": 0}, "on_each_pair's_order": {"agree": 17, "disagree": 0, "too_close_to_tell": 4}, "mean_difference": -4.83, "mean_absolute_difference_as_percent_of_the_mean_size": 5.9, "mean_absolute_difference_in_changes_between_members_as_percent_of_their_mean_size": 6.7}, "HSE06 against r²SCAN+rVV10": {"on_each_member's_sign": {"agree": 7, "disagree": 0}, "on_each_pair's_order": {"agree": 17, "disagree": 0, "too_close_to_tell": 4}, "mean_difference": -5.97, "mean_absolute_difference_as_percent_of_the_mean_size": 7.3, "mean_absolute_difference_in_changes_between_members_as_percent_of_their_mean_size": 10.9}, "PBEsol against r²SCAN+rVV10": {"on_each_member's_sign": {"agree": 6, "disagree": 0}, "on_each_pair's_order": {"agree": 13, "disagree": 0, "too_close_to_tell": 2}, "mean_difference": -1.45, "mean_absolute_difference_as_percent_of_the_mean_size": 1.8, "mean_absolute_difference_in_changes_between_members_as_percent_of_their_mean_size": 7.0}, "LDA against r²SCAN+rVV10": {"on_each_member's_sign": {"agree": 6, "disagree": 0}, "on_each_pair's_order": {"agree": 13, "disagree": 0, "too_close_to_tell": 2}, "mean_difference": 3.1, "mean_absolute_difference_as_percent_of_the_mean_size": 3.6, "mean_absolute_difference_in_changes_between_members_as_percent_of_their_mean_size": 7.9}}}, {"quantity": "the polarisation that reverses by the layered hexagonal structure, in μC/cm²", "methods_and_checks": ["DFT, from structures that the learned potential PET-MAD proposed. Each semilocal functional has its own relaxations, and any other method is a single point on those of r²SCAN+rVV10. A film is a bulk cell, strained from its own composition's stress-free wurtzite phase. The nearest checks against measurements follow, for r²SCAN+rVV10. The polarisation, against the remanent one of AlScN, AlBN, AlYN, AlGdN, GaScN and ZnMgO films: 7% off on 15 values (mark 10%); the changes are 37% off; 6 of 6 go the right way. This met our marks."], "members": [{"member": "n = 0 (Al48N48)", "r²SCAN+rVV10": 149.8, "r²SCAN": 149.4, "PBEsol": 149.0, "LDA": 151.7}, {"member": "n = 4 (Al44Sc4N48)", "r²SCAN+rVV10": 144.9, "r²SCAN": 144.5, "PBEsol": 144.2, "LDA": 146.6}, {"member": "n = 8 (Al40Sc8N48)", "r²SCAN+rVV10": 139.9, "r²SCAN": 139.5, "PBEsol": 139.2, "LDA": 141.4}, {"member": "n = 12 (Al36Sc12N48)", "r²SCAN+rVV10": 134.4, "r²SCAN": 134.2, "PBEsol": 133.7, "LDA": 135.6}, {"member": "n = 16 (Al32Sc16N48)", "r²SCAN+rVV10": 129.2, "r²SCAN": 129.3, "PBEsol": 128.2, "LDA": 129.6}, {"member": "n = 20 (Al28Sc20N48)", "r²SCAN+rVV10": 123.4, "r²SCAN": 124.1, "PBEsol": 121.3, "LDA": 121.1}, {"member": "n = 24 (Al24Sc24N48)", "note": "The wurtzite phase isn't kept in PBEsol and LDA.", "r²SCAN+rVV10": 110.0, "r²SCAN": 112.9}], "agreement": {"margin": 0.3, "all methods": {"on_each_member's_sign": {"agree": 7, "disagree": 0}, "on_each_pair's_order": {"agree": 21, "disagree": 0}}, "r²SCAN against r²SCAN+rVV10": {"on_each_member's_sign": {"agree": 7, "disagree": 0}, "on_each_pair's_order": {"agree": 21, "disagree": 0}, "mean_difference": 0.329, "mean_absolute_difference_as_percent_of_the_mean_size": 0.5, "mean_absolute_difference_in_changes_between_members_as_percent_of_their_mean_size": 7.3}, "PBEsol against r²SCAN+rVV10": {"on_each_member's_sign": {"agree": 6, "disagree": 0}, "on_each_pair's_order": {"agree": 15, "disagree": 0}, "mean_difference": -1.0, "mean_absolute_difference_as_percent_of_the_mean_size": 0.7, "mean_absolute_difference_in_changes_between_members_as_percent_of_their_mean_size": 4.3}, "LDA against r²SCAN+rVV10": {"on_each_member's_sign": {"agree": 6, "disagree": 0}, "on_each_pair's_order": {"agree": 15, "disagree": 0}, "mean_difference": 0.733, "mean_absolute_difference_as_percent_of_the_mean_size": 1.1, "mean_absolute_difference_in_changes_between_members_as_percent_of_their_mean_size": 13.7}}}]}